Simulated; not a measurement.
{"formula": "CaMnTi(PO4)3", "space_group": "Cc", "property": "band gap", "method": {"name": "HSE06, without phonons or spin–orbit coupling", "program": "dft", "known_error": "In our tests on 44 magnetic insulators of 3d metals, HSE06 missed the measured gap, mostly an edge of absorption, by 0.7 eV on average, and was usually too wide."}, "notes": ["Excitations within a partly filled d shell can absorb light far below this gap.", "Coordinates of k are in the reciprocal axes of the conventional cell.", "The remaining notes are on the crystal's structure and ground state.", "r²SCAN+U can choose the wrong magnetic order, or give one to a crystal that really has none."], "values": {"band_gap_eV": 2.67, "gap_type": "direct", "valence_top_at": "zone-boundary point k = (1, 0, 0)", "conduction_bottom_at": "zone-boundary point k = (1, 0, 0)", "least_direct_gap_eV": 2.67, "sizes_of_the_largest_moments_within_atomic_spheres_μB": {"Mn": 3.27}}, "structure": {"cell": {"a": 14.923, "b": 8.519, "c": 8.888, "beta": 125.41}, "sites": [["Ca", "4a", -0.002, 0.2456, 0.0003], ["Mn", "4a", 0.1442, 0.2452, 0.4345], ["Ti", "4a", 0.3532, 0.2516, 0.0531], ["P", "4a", 0.1022, 0.1023, 0.7462], ["P", "4a", 0.2464, 0.463, 0.2327], ["P", "4a", 0.3939, 0.1043, 0.745], ["O", "4a", 0.0101, 0.1835, 0.748], ["O", "4a", 0.0908, 0.1287, 0.5694], ["O", "4a", 0.0924, 0.0765, 0.2599], ["O", "4a", 0.1645, 0.3558, 0.2297], ["O", "4a", 0.1834, 0.4343, 0.5618], ["O", "4a", 0.2109, 0.1651, 0.9186], ["O", "4a", 0.2906, 0.1635, 0.5683], ["O", "4a", 0.3127, 0.4372, 0.9122], ["O", "4a", 0.3343, 0.3644, 0.2347], ["O", "4a", 0.3981, 0.1456, 0.9187], ["O", "4a", 0.4016, 0.0767, 0.2448], ["O", "4a", 0.4903, 0.1757, 0.7513]], "relaxed_in": "r²SCAN+U (U = 1.7 eV on Mn and 1.4 eV on Ti)", "starting_structure": "a calculated one from the Materials Project"}, "ground_state": {"method": "r²SCAN+U", "program": "dft", "energy_above_hull_meV_per_atom": 15, "band_gap_eV": 1.04, "magnetic_order": "ferromagnetic"}, "notes_on_the_results": {"notes": ["Both edges belong to the majority spin.", "The remaining notes are on the crystal's structure and ground state.", "The gap depends on the magnetic order: on the k-points of the final runs in r²SCAN+U, an order with opposed spins at +4.4 meV per Mn has a gap about 0.4 eV wider than the given order's."]}, "run_times": {"this_property": ["HSE06 single point with band energies (36 atoms, 16 k-points, bands at 3 k-points, spin-polarised): 70 s on 16 vCPUs (AMD EPYC 9R45)."]}}